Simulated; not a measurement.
{"series": "Sb on Pb's site in different crystals", "what_changes": "the host, in order of its band gap", "about": "These values are gathered from the members' own records, and the series may have further members that aren't given here. A pair of members is compared in the methods that have both. The methods disagree on it if two put it in opposite orders, each by more than any stated margin, and it's otherwise too close to tell if one is within that margin. Signs are counted likewise. A percentage is null where the mean size is within the margin. Agreement between methods doesn't show that they're right.", "quantities": [{"quantity": "the donor level, at which it stops being positive, in eV below the conduction-band bottom", "methods_and_checks": ["Each member is one guest atom in a supercell at one k-point, corrected for the cell's size, and usually by a larger cell in r²SCAN, which in narrow gaps has four. With VASP its structures were searched for in PBEsol and relaxed in r²SCAN, with rVV10 where that is named. The hybrids HSE06 and DD-RSH-CAM, in our DFT code, start mainly from those and from each other's, and r²SCAN's levels are set against HSE06's band edges, so the three aren't independent. Spin–orbit coupling is left out. Where an element has several sites, members may be on different ones. A value that isn't settled is left out, and the members' own records have further doubts. On 104 measured levels r²SCAN was 14% of the gap off on average, which passed our mark. It missed on 3d metals on a site and in Ge. On 105 measured levels HSE06 was 13% of the gap off on average, which passed our mark. It missed on 3d metals on a site, on interstitials and in Ge. On 98 measured levels DD-RSH-CAM was 16% of the gap off on average, which passed our mark. It missed on 3d metals on a site, on interstitials, in Ge, on single acceptors, on interstitial hydrogen and on 3d metals. The tests of the method as it's run here weren't blind: the calculation, and our rules for which values count, were refined after results on those cases had been seen, though nothing was fitted to them. In earlier blind tests against measurement, all three passed our mark on hydrogen and missed it on single donors, and r²SCAN passed it on 3d metals and missed it on single acceptors. A level in the gap is never negative, so the tally of signs says nothing here."], "members": [{"member": "PbSe (Fm-3m)", "note": "A hydrogen-like model gives it in each method.", "r²SCAN+rVV10": 0.0, "HSE06": 0.0, "DD-RSH-CAM": 0.0}, {"member": "PbS (Fm-3m)", "note": "A hydrogen-like model gives it in each method.", "r²SCAN+rVV10": 0.0, "HSE06": 0.0, "DD-RSH-CAM": 0.0}, {"member": "PbTiO3 (P4mm)", "note": "It rests on a trapped carrier's orbital in r²SCAN. It isn't settled in HSE06 and DD-RSH-CAM.", "r²SCAN": 0.17}, {"member": "Pb2ZrTiO6 (R3m)", "note": "None is counted, though there may be one, in r²SCAN.", "HSE06": 0.6, "DD-RSH-CAM": 1.08}, {"member": "PbZrO3 (Pbam)", "note": "It is (+1/−5) in r²SCAN and HSE06. It isn't settled in DD-RSH-CAM. The host is probably unstable at 0 K.", "r²SCAN": 0.71, "HSE06": 0.79}], "agreement": {"margin": 0.05, "all methods": {"on_each_member's_sign": {"agree": 2, "disagree": 0, "too_close_to_tell": 2}, "on_each_pair's_order": {"agree": 2, "disagree": 0, "too_close_to_tell": 1}}, "DD-RSH-CAM against HSE06": {"on_each_member's_sign": {"agree": 1, "disagree": 0, "too_close_to_tell": 2}, "on_each_pair's_order": {"agree": 2, "disagree": 0, "too_close_to_tell": 1}, "mean_difference": 0.16, "mean_absolute_difference_as_percent_of_the_mean_size": 80.0, "mean_absolute_difference_in_changes_between_members_as_percent_of_their_mean_size": 80.0}, "r²SCAN+rVV10 against HSE06": {"on_each_member's_sign": {"agree": 0, "disagree": 0, "too_close_to_tell": 2}, "on_each_pair's_order": {"agree": 0, "disagree": 0, "too_close_to_tell": 1}, "mean_difference": 0.0, "mean_absolute_difference_as_percent_of_the_mean_size": null, "mean_absolute_difference_in_changes_between_members_as_percent_of_their_mean_size": null}}}, {"quantity": "formation energy from the elements at 0 K, with the Fermi level in mid-gap, in eV", "methods_and_checks": ["The guest comes from its element at 0 K, and any atom that it replaces returns to its own, so no compound limits their chemical potentials. The Fermi level is in the middle of HSE06's gap, and each method has its own lowest charge there. The elements have r²SCAN's structures and magnetic orders in each method, but for weak moments and moves worth under 0.05 eV, and any change that r²SCAN found in a larger supercell is added in each. Unless it's noted otherwise, the r²SCAN and rev-vdW-DF2 values are VASP's, shifted by our DFT code's difference from it on single points in r²SCAN. The HSE06 value comes from the same code and supercells as its levels, with no dispersion forces. The rev-vdW-DF2 value comes from single points in VASP on r²SCAN's structures and spins, at each charge within 0.5 eV of the lowest in r²SCAN. HSE06's and rev-vdW-DF2's formation energies haven't been checked against measurements."], "members": [{"member": "PbSe (Fm-3m)", "r²SCAN+rVV10": 1.12, "HSE06": 0.96, "rev-vdW-DF2": 0.89}, {"member": "PbS (Fm-3m)", "r²SCAN+rVV10": 1.1, "HSE06": 0.9, "rev-vdW-DF2": 0.96}, {"member": "PbTiO3 (P4mm)", "r²SCAN": 0.29, "HSE06": 0.02, "rev-vdW-DF2": 0.24}, {"member": "Pb2ZrTiO6 (R3m)", "r²SCAN": 0.34, "HSE06": 0.07, "rev-vdW-DF2": 0.37}, {"member": "PbZrO3 (Pbam)", "note": "The host is probably unstable at 0 K.", "r²SCAN": 0.35, "HSE06": 0.15, "rev-vdW-DF2": 0.38}], "agreement": {"margin": 0.1, "all methods": {"on_each_member's_sign": {"agree": 3, "disagree": 0, "too_close_to_tell": 2}, "on_each_pair's_order": {"agree": 6, "disagree": 0, "too_close_to_tell": 4}}, "rev-vdW-DF2 against HSE06": {"on_each_member's_sign": {"agree": 3, "disagree": 0, "too_close_to_tell": 2}, "on_each_pair's_order": {"agree": 7, "disagree": 0, "too_close_to_tell": 3}, "mean_difference": 0.148, "mean_absolute_difference_as_percent_of_the_mean_size": 41.9, "mean_absolute_difference_in_changes_between_members_as_percent_of_their_mean_size": 33.6}, "r²SCAN against HSE06": {"on_each_member's_sign": {"agree": 1, "disagree": 0, "too_close_to_tell": 2}, "on_each_pair's_order": {"agree": 0, "disagree": 0, "too_close_to_tell": 3}, "mean_difference": 0.247, "mean_absolute_difference_as_percent_of_the_mean_size": null, "mean_absolute_difference_in_changes_between_members_as_percent_of_their_mean_size": null}, "r²SCAN+rVV10 against HSE06": {"on_each_member's_sign": {"agree": 2, "disagree": 0}, "on_each_pair's_order": {"agree": 0, "disagree": 0, "too_close_to_tell": 1}, "mean_difference": 0.18, "mean_absolute_difference_as_percent_of_the_mean_size": 19.4, "mean_absolute_difference_in_changes_between_members_as_percent_of_their_mean_size": null}}}]}